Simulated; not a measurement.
{"formula": "Rh6IrPt5", "space_group": "Immm", "property": "optical response and colour of a metal", "method": {"name": "r²SCAN", "program": "dft", "known_error": "In our tests on 21 metals, its reflectance near 633 nm missed the measured one by 4 percentage points in the median, but by 19 to 28 in copper, TiN and AuAl₂, and in an earlier test by 38 in VN."}, "notes": ["The spectrum is that of independent particles, without local fields or spin–orbit coupling. The free electrons' damping isn't calculated, but taken as 0.1 eV. The transitions between bands are smeared by 0.1 eV, and their lifetimes, which would smooth peaks and dips, are left out.", "A reflectance is a flat surface's at normal incidence, and the colour is that of its mirror reflection in daylight. They and ε are means over polarisations. The film is free-standing and has that mean ε, and the sunlight is AM1.5G. The sphere is far smaller than the wavelength, and a value for a range is a mean over photon energy.", "The lowest plasmon is taken as the first energy at which ε₁ rises through zero with an ε₂ under 2, or under 5 if that zero is sharp."], "structure": {"cell": {"a": 3.856, "b": 7.728, "c": 11.598}, "sites": [["Rh", "4g", 0, 0.2458, 0], ["Rh", "8l", 0, 0.2517, 0.3349], ["Ir", "2b", 0, 0.5, 0.5], ["Pt", "2c", 0.5, 0.5, 0], ["Pt", "4i", 0, 0, 0.165], ["Pt", "4j", 0.5, 0, 0.3338]], "relaxed_in": "r²SCAN", "starting_structure": "a calculated one from the Alexandria database"}, "values": {"unscreened_plasma_energy_of_free_electrons_eV": 6.58, "least_unscreened_plasma_energy_over_polarisations_eV": 6.44, "polarisation_of_plasmon_and_onset": "none, as they are those of the mean ε", "lowest_plasmon_eV": null, "interband_onset_eV": null, "reflectance_percent": {"450 nm": 76, "550 nm": 79, "633 nm": 81, "650 nm": 81}, "permittivity_at_633_nm": {"ε1": -31, "ε2": 28}, "interband_ε2": {"0.5 eV": 160, "0.75 eV": 82, "1 eV": 59, "1.25 eV": 46, "1.5 eV": 39, "2 eV": 26, "3 eV": 14, "5 eV": 4.1}, "plasmonic_quality_−ε1/ε2_at_633_nm": 1.1, "colour_CIELAB": {"L*": 91, "a*": 0, "b*": 2, "C*": 2}, "sunlight_absorbed_by_an_opaque_piece_percent": 17, "daylight_through_a_10_nm_film_percent": 12, "width_of_hyperbolic_range_eV": 0.0, "absorption_of_a_small_sphere_in_water_um2_per_um3": {"400 to 700 nm": 7.5, "700 to 1350 nm": 1.5}, "mean_interband_ε2_from_800_to_2500_nm": 68}, "ground_state": {"method": "r²SCAN", "program": "dft", "energy_above_hull_meV_per_atom": 16, "magnetic_order": "none"}, "notes_on_the_results": {"notes": ["The free electrons' plasma energy is 6.58 eV (6.6 along a, 6.4 along b and 6.6 along c). The mean ε₁ first rises through zero at 8.35 eV, but with an ε₂ of 2.5 that is too damped to count as a plasmon. With such a loss a zero counts only if its width is under a fifth of its energy, and this one's width is 4.80 eV. The mean ε has no plasmon up to 24 eV.", "The mean ε₂ of the transitions between bands is already over 1 at 0.3 eV, the lowest energy that is looked at, so no onset is given.", "The absorption of a small sphere of it in water has no strong, clear peak between 0.5 and 5 eV, but rises to 107 μm² per μm³ by 5 eV. The sphere's plasmon needs ε₁ near −3.5 and a small ε₂."]}, "run_times": {"this_property": ["r²SCAN single point with independent-particle optics (12 atoms, 400 k-points, 100-point k-mesh for the optics, 222 bands, k·p interpolation between the k-points): 4.2 min on 4 vCPUs (Intel Xeon)."]}}